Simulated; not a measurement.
{"material": "monolayer SnO on Ru(0001)", "family": "contacts to monolayer semiconductors", "design": {"channel": "SnO", "contact": "Ru", "face": null}, "system": "monolayer SnO on Ru(0001)", "channel": "SnO", "contact": "Ru", "contact_structure": "hcp", "contact_face": "(0001)", "method": "One unstrained sheet on a slab of the contact, relaxed in r²SCAN+rVV10 by our DFT code, with 0.1 eV of Gaussian smearing, from a structure that the learned potential PET-MAD had chosen and relaxed. The free sheet's HSE06 band edges, with spin–orbit shifts from r²SCAN in VASP, are placed by the electrostatic potential at the sheet's innermost atoms. The values are the cells' weighted mean.", "check_against_measurements": {"summary": "Against published spectra of 18 monolayers on clean conductors (such as those of Bruix et al.), hole barriers were 0.20 eV off (root mean square, and 0.64 at worst), and the change from one channel to another 0.13 eV off, while three monolayer transistors' electron barriers (Xing et al. and Liu et al.) were 0.16 to 0.63 eV under the calculated ones. The change from one contact to another is much less sure: in those spectra it was 0.23 eV off, no better than predicting no change (0.20), and in devices, mostly of thicker flakes that were calculated as one sheet, it was 0.34 eV off against 0.42, a gain that rests on one laboratory's series, with only 5 of 14 large calculated changes measured at half their size or more. One more measured contact gave no result, as its relaxation didn't settle. A later comparison, with one spectrum each of MoSSe, WSSe, PtTe₂, phosphorene, arsenene and PbI₂ (such as that of Sakano et al.), was worse: their hole barriers were 0.38 eV off (0.73 for phosphorene), and a change of channel 0.41 eV, against 0.73 for predicting none. Beyond those, only the dichalcogenides of Mo and W, PtSe₂, InSe and GaSe were compared. The other properties, the metallic compounds and most of the other contacts weren't.", "properties": {"electron barrier": {"bar": "missed, with an error of 0.23 eV in a change of contact in spectra, against 0.20 for predicting no change, though it met the bar in devices and, over all the spectra, for a change of channel", "least_change_taken_as_resolved": "0.45 eV"}, "hole barrier": {"bar": "missed, with an error of 0.23 eV in a change of contact in spectra, against 0.20 for predicting no change, though it met the bar in devices and, over all the spectra, for a change of channel", "least_change_taken_as_resolved": "0.45 eV"}}, "failed": {"a barrier's change between two contacts, against spectra": "an error in a change of 0.23 eV, against a bar of 0.40 and 0.20 for predicting no change, though it beat that against devices"}}, "limits": "This is an ideal, clean and static contact to an undoped sheet, unlike a metal that is evaporated straight onto one. The free sheet's edges are moved rigidly, which leaves out the contact's screening of the gap and the mixing of their states. Barriers read from transistors can be far lower. Only pure Fe, Co and Ni have spin, and no charge density wave is looked for. The sheet can shift one thin slab's work function by up to about 0.3 eV.", "caution": "Some of these results are doubtful; see the notes after them.", "definitions": "The electron barrier is the sheet's conduction edge less the Fermi level, and the hole barrier the Fermi level less its valence edge. The spacing is between the two facing planes of atoms. The work of separation parts the two without letting either relax.", "free_sheet": {"structure": "litharge type", "lattice_A": [3.755, 3.755], "ionisation_energy_eV": 6.131, "electron_affinity_eV": 2.143}, "values": {"electron_barrier_eV": 1.696, "hole_barrier_eV": 2.292, "work_function_of_slab_underside_eV": 5.166, "vacuum_level_change_on_adding_sheet_eV": -1.226, "rigid_work_of_separation_J_per_m2": 1.989, "spacing_between_outer_planes_A": 2.414}, "cells": [{"contact_thickness": "5 planes", "contact_strains": [-0.0051, -0.0153], "area_A2": 98.69, "weight": 0.5, "values": {"electron_barrier_eV": 1.701, "hole_barrier_eV": 2.288, "work_function_of_slab_underside_eV": 5.125, "vacuum_level_change_on_adding_sheet_eV": -1.182, "rigid_work_of_separation_J_per_m2": 1.988, "spacing_between_outer_planes_A": 2.413}, "largest_force_eV_per_A": 0.009, "structure_from_learned_potential": {"cell_A": [[3.755, 3.755, 0.0], [-15.019, 11.265, 0.0], [0.0, 0.0, 27.314]], "symbols": ["Sn", "Sn", "O", "O", "Sn", "Sn", "O", "O", "Sn", "Sn", "O", "O", "Sn", "Sn", "O", "O", "Sn", "Sn", "O", "O", "Sn", "Sn", "O", "O", "Sn", "Sn", "O", "O", "Ru", "Ru", "Ru", "Ru", "Ru", "Ru", "Ru", "Ru", "Ru", "Ru", "Ru", "Ru", "Ru", "Ru", "Ru", "Ru", "Ru", "Ru", "Ru", "Ru", "Ru", "Ru", "Ru", "Ru", "Ru", "Ru", "Ru", "Ru", "Ru", "Ru", "Ru", "Ru", "Ru", "Ru", "Ru", "Ru", "Ru", "Ru", "Ru", "Ru", "Ru", "Ru", "Ru", "Ru", "Ru", "Ru", "Ru", "Ru", "Ru", "Ru", "Ru", "Ru", "Ru", "Ru", "Ru", "Ru", "Ru", "Ru", "Ru", "Ru", "Ru", "Ru", "Ru", "Ru", "Ru", "Ru", "Ru", "Ru", "Ru", "Ru", "Ru", "Ru", "Ru", "Ru", "Ru", "Ru", "Ru", "Ru", "Ru", "Ru"], "positions_A": [[-23.121, 24.061, 20.232], [-21.241, 25.94, 17.875], [-23.112, 25.92, 19.038], [-21.232, 24.053, 19.096], [-19.372, 20.287, 20.314], [-17.492, 22.16, 17.986], [-19.362, 22.165, 19.166], [-17.48, 20.286, 19.191], [-19.373, 24.068, 20.277], [-17.485, 25.932, 17.938], [-19.352, 25.934, 19.055], [-17.489, 24.041, 19.095], [-15.574, 16.504, 20.264], [-13.714, 18.4, 17.929], [-15.591, 18.408, 19.157], [-13.715, 16.523, 19.086], [-15.581, 20.282, 20.309], [-13.715, 22.17, 17.979], [-15.603, 22.162, 19.109], [-13.709, 20.289, 19.088], [-11.84, 12.78, 20.21], [-9.964, 14.655, 17.844], [-11.826, 14.66, 19.036], [-9.972, 12.775, 19.028], [-11.822, 16.521, 20.22], [-9.946, 18.392, 17.862], [-11.84, 18.396, 19.03], [-9.95, 16.539, 19.018], [-0.018, 0.014, 15.493], [1.868, 1.875, 15.497], [-0.702, 2.591, 15.489], [-3.301, 3.297, 15.482], [1.159, 4.485, 15.485], [-1.41, 5.162, 15.485], [-3.986, 5.872, 15.481], [-6.573, 6.566, 15.487], [-9.139, 7.28, 15.485], [-2.115, 7.754, 15.487], [-4.696, 8.45, 15.481], [-7.276, 9.159, 15.484], [-9.864, 9.838, 15.485], [-12.424, 10.572, 15.493], [-7.983, 11.739, 15.488], [-10.565, 12.448, 15.494], [-1.095, 1.095, 13.4], [0.782, 2.973, 13.4], [-1.799, 3.677, 13.4], [-4.381, 4.381, 13.4], [0.078, 5.554, 13.4], [-2.503, 6.258, 13.4], [-5.085, 6.962, 13.4], [-7.666, 7.666, 13.4], [-10.248, 8.37, 13.4], [-3.207, 8.84, 13.4], [-5.789, 9.544, 13.4], [-8.37, 10.248, 13.4], [-10.952, 10.952, 13.4], [-13.533, 11.656, 13.4], [-9.074, 12.829, 13.4], [-11.656, 13.533, 13.4], [0.0, 0.0, 11.238], [1.877, 1.877, 11.238], [-0.704, 2.582, 11.238], [-3.286, 3.286, 11.238], [1.173, 4.459, 11.238], [-1.408, 5.163, 11.238], [-3.99, 5.867, 11.238], [-6.571, 6.571, 11.238], [-9.152, 7.275, 11.238], [-2.112, 7.744, 11.238], [-4.694, 8.448, 11.238], [-7.275, 9.152, 11.238], [-9.856, 9.856, 11.238], [-12.438, 10.561, 11.238], [-7.979, 11.734, 11.238], [-10.561, 12.438, 11.238], [-1.095, 1.095, 9.07], [0.782, 2.973, 9.07], [-1.799, 3.677, 9.07], [-4.381, 4.381, 9.07], [0.078, 5.554, 9.07], [-2.503, 6.258, 9.07], [-5.085, 6.962, 9.07], [-7.666, 7.666, 9.07], [-10.248, 8.37, 9.07], [-3.207, 8.84, 9.07], [-5.789, 9.544, 9.07], [-8.37, 10.248, 9.07], [-10.952, 10.952, 9.07], [-13.533, 11.656, 9.07], [-9.074, 12.829, 9.07], [-11.656, 13.533, 9.07], [0.0, 0.0, 7.0], [1.877, 1.877, 7.0], [-0.704, 2.582, 7.0], [-3.286, 3.286, 7.0], [1.173, 4.459, 7.0], [-1.408, 5.163, 7.0], [-3.99, 5.867, 7.0], [-6.571, 6.571, 7.0], [-9.152, 7.275, 7.0], [-2.112, 7.744, 7.0], [-4.694, 8.448, 7.0], [-7.275, 9.152, 7.0], [-9.856, 9.856, 7.0], [-12.438, 10.561, 7.0], [-7.979, 11.734, 7.0], [-10.561, 12.438, 7.0]]}, "structure_after_dft": {"cell_A": [[3.755, 3.755, 0.0], [-15.019, 11.265, 0.0], [0.0, 0.0, 27.314]], "symbols": ["Sn", "Sn", "O", "O", "Sn", "Sn", "O", "O", "Sn", "Sn", "O", "O", "Sn", "Sn", "O", "O", "Sn", "Sn", "O", "O", "Sn", "Sn", "O", "O", "Sn", "Sn", "O", "O", "Ru", "Ru", "Ru", "Ru", "Ru", "Ru", "Ru", "Ru", "Ru", "Ru", "Ru", "Ru", "Ru", "Ru", "Ru", "Ru", "Ru", "Ru", "Ru", "Ru", "Ru", "Ru", "Ru", "Ru", "Ru", "Ru", "Ru", "Ru", "Ru", "Ru", "Ru", "Ru", "Ru", "Ru", "Ru", "Ru", "Ru", "Ru", "Ru", "Ru", "Ru", "Ru", "Ru", "Ru", "Ru", "Ru", "Ru", "Ru", "Ru", "Ru", "Ru", "Ru", "Ru", "Ru", "Ru", "Ru", "Ru", "Ru", "Ru", "Ru", "Ru", "Ru", "Ru", "Ru", "Ru", "Ru", "Ru", "Ru", "Ru", "Ru", "Ru", "Ru", "Ru", "Ru", "Ru", "Ru", "Ru", "Ru", "Ru", "Ru"], "positions_A": [[-23.126, 24.052, 20.199], [-21.254, 25.936, 17.843], [-23.138, 25.907, 19.025], [-21.22, 24.072, 19.081], [-19.384, 20.273, 20.26], [-17.505, 22.147, 17.946], [-19.369, 22.159, 19.144], [-17.478, 20.28, 19.166], [-19.359, 24.078, 20.232], [-17.479, 25.952, 17.9], [-19.331, 25.947, 19.003], [-17.494, 24.032, 19.021], [-15.59, 16.495, 20.224], [-13.715, 18.374, 17.892], [-15.577, 18.41, 19.133], [-13.727, 16.496, 19.071], [-15.568, 20.292, 20.256], [-13.696, 22.176, 17.94], [-15.603, 22.16, 19.033], [-13.703, 20.298, 19.018], [-11.841, 12.778, 20.186], [-9.966, 14.656, 17.818], [-11.806, 14.667, 19.021], [-9.985, 12.75, 19.0], [-11.823, 16.522, 20.195], [-9.938, 18.393, 17.835], [-11.864, 18.381, 18.996], [-9.942, 16.56, 19.0], [-0.021, 0.013, 15.473], [1.86, 1.87, 15.481], [-0.699, 2.592, 15.474], [-3.295, 3.303, 15.463], [1.155, 4.477, 15.464], [-1.414, 5.161, 15.464], [-3.996, 5.875, 15.46], [-6.575, 6.574, 15.472], [-9.146, 7.285, 15.469], [-2.123, 7.748, 15.47], [-4.706, 8.462, 15.459], [-7.291, 9.168, 15.462], [-9.874, 9.846, 15.469], [-12.428, 10.582, 15.475], [-7.997, 11.747, 15.471], [-10.57, 12.457, 15.477], [-1.095, 1.095, 13.388], [0.782, 2.973, 13.388], [-1.799, 3.677, 13.388], [-4.381, 4.381, 13.388], [0.078, 5.554, 13.388], [-2.503, 6.258, 13.388], [-5.085, 6.962, 13.388], [-7.666, 7.666, 13.388], [-10.248, 8.37, 13.388], [-3.207, 8.84, 13.388], [-5.789, 9.544, 13.388], [-8.37, 10.248, 13.388], [-10.952, 10.952, 13.388], [-13.533, 11.656, 13.388], [-9.074, 12.829, 13.388], [-11.656, 13.533, 13.388], [0.0, 0.0, 11.247], [1.877, 1.877, 11.247], [-0.704, 2.582, 11.247], [-3.286, 3.286, 11.247], [1.173, 4.459, 11.247], [-1.408, 5.163, 11.247], [-3.99, 5.867, 11.247], [-6.571, 6.571, 11.247], [-9.152, 7.275, 11.247], [-2.112, 7.744, 11.247], [-4.694, 8.448, 11.247], [-7.275, 9.152, 11.247], [-9.856, 9.856, 11.247], [-12.438, 10.561, 11.247], [-7.979, 11.734, 11.247], [-10.561, 12.438, 11.247], [-1.095, 1.095, 9.089], [0.782, 2.973, 9.089], [-1.799, 3.677, 9.089], [-4.381, 4.381, 9.089], [0.078, 5.554, 9.089], [-2.503, 6.258, 9.089], [-5.085, 6.962, 9.089], [-7.666, 7.666, 9.089], [-10.248, 8.37, 9.089], [-3.207, 8.84, 9.089], [-5.789, 9.544, 9.089], [-8.37, 10.248, 9.089], [-10.952, 10.952, 9.089], [-13.533, 11.656, 9.089], [-9.074, 12.829, 9.089], [-11.656, 13.533, 9.089], [0.0, 0.0, 7.031], [1.877, 1.877, 7.031], [-0.704, 2.582, 7.031], [-3.286, 3.286, 7.031], [1.173, 4.459, 7.031], [-1.408, 5.163, 7.031], [-3.99, 5.867, 7.031], [-6.571, 6.571, 7.031], [-9.152, 7.275, 7.031], [-2.112, 7.744, 7.031], [-4.694, 8.448, 7.031], [-7.275, 9.152, 7.031], [-9.856, 9.856, 7.031], [-12.438, 10.561, 7.031], [-7.979, 11.734, 7.031], [-10.561, 12.438, 7.031]]}}, {"contact_thickness": "6 planes", "contact_strains": [-0.0051, -0.0153], "area_A2": 98.69, "weight": 0.5, "values": {"electron_barrier_eV": 1.692, "hole_barrier_eV": 2.297, "work_function_of_slab_underside_eV": 5.206, "vacuum_level_change_on_adding_sheet_eV": -1.271, "rigid_work_of_separation_J_per_m2": 1.989, "spacing_between_outer_planes_A": 2.416}, "largest_force_eV_per_A": 0.017, "structure_from_learned_potential": {"cell_A": [[3.755, 3.755, 0.0], [-15.019, 11.265, 0.0], [0.0, 0.0, 29.461]], "symbols": ["Sn", "Sn", "O", "O", "Sn", "Sn", "O", "O", "Sn", "Sn", "O", "O", "Sn", "Sn", "O", "O", "Sn", "Sn", "O", "O", "Sn", "Sn", "O", "O", "Sn", "Sn", "O", "O", "Ru", "Ru", "Ru", "Ru", "Ru", "Ru", "Ru", "Ru", "Ru", "Ru", "Ru", "Ru", "Ru", "Ru", "Ru", "Ru", "Ru", "Ru", "Ru", "Ru", "Ru", "Ru", "Ru", "Ru", "Ru", "Ru", "Ru", "Ru", "Ru", "Ru", "Ru", "Ru", "Ru", "Ru", "Ru", "Ru", "Ru", "Ru", "Ru", "Ru", "Ru", "Ru", "Ru", "Ru", "Ru", "Ru", "Ru", "Ru", "Ru", "Ru", "Ru", "Ru", "Ru", "Ru", "Ru", "Ru", "Ru", "Ru", "Ru", "Ru", "Ru", "Ru", "Ru", "Ru", "Ru", "Ru", "Ru", "Ru", "Ru", "Ru", "Ru", "Ru", "Ru", "Ru", "Ru", "Ru", "Ru", "Ru", "Ru", "Ru", "Ru", "Ru", "Ru", "Ru", "Ru", "Ru", "Ru", "Ru", "Ru", "Ru", "Ru", "Ru", "Ru", "Ru", "Ru", "Ru"], "positions_A": [[-20.262, 21.207, 22.368], [-18.387, 23.08, 20.009], [-20.28, 23.083, 21.18], [-18.392, 21.226, 21.166], [-16.542, 17.487, 22.382], [-14.66, 19.365, 20.025], [-16.534, 19.342, 21.187], [-14.649, 17.483, 21.25], [-16.527, 21.222, 22.359], [-14.65, 23.097, 19.992], [-16.512, 23.101, 21.183], [-14.658, 21.216, 21.177], [-12.779, 13.721, 22.461], [-10.902, 15.596, 20.132], [-12.773, 15.599, 21.314], [-10.886, 13.724, 21.337], [-12.786, 17.5, 22.427], [-10.897, 19.364, 20.09], [-12.767, 19.363, 21.202], [-10.899, 17.475, 21.247], [-8.99, 9.931, 22.409], [-7.13, 11.826, 20.074], [-9.001, 11.84, 21.306], [-7.135, 9.945, 21.23], [-8.988, 13.717, 22.454], [-7.123, 15.605, 20.126], [-9.01, 15.599, 21.255], [-7.12, 13.721, 21.228], [-0.002, -0.005, 17.634], [1.875, 1.879, 17.629], [-0.705, 2.588, 17.631], [-3.293, 3.267, 17.633], [1.186, 4.464, 17.632], [-1.412, 5.168, 17.635], [-3.994, 5.877, 17.641], [-6.58, 6.568, 17.644], [-9.15, 7.284, 17.637], [-2.098, 7.756, 17.64], [-4.711, 8.462, 17.64], [-7.289, 9.178, 17.633], [-9.859, 9.856, 17.632], [-12.435, 10.565, 17.628], [-7.994, 11.746, 17.629], [-10.563, 12.448, 17.634], [-1.095, 1.095, 15.548], [0.782, 2.973, 15.548], [-1.799, 3.677, 15.548], [-4.381, 4.381, 15.548], [0.078, 5.554, 15.548], [-2.503, 6.258, 15.548], [-5.085, 6.962, 15.548], [-7.666, 7.666, 15.548], [-10.248, 8.37, 15.548], [-3.207, 8.84, 15.548], [-5.789, 9.544, 15.548], [-8.37, 10.248, 15.548], [-10.952, 10.952, 15.548], [-13.533, 11.656, 15.548], [-9.074, 12.829, 15.548], [-11.656, 13.533, 15.548], [0.0, 0.0, 13.38], [1.877, 1.877, 13.38], [-0.704, 2.582, 13.38], [-3.286, 3.286, 13.38], [1.173, 4.459, 13.38], [-1.408, 5.163, 13.38], [-3.99, 5.867, 13.38], [-6.571, 6.571, 13.38], [-9.152, 7.275, 13.38], [-2.112, 7.744, 13.38], [-4.694, 8.448, 13.38], [-7.275, 9.152, 13.38], [-9.856, 9.856, 13.38], [-12.438, 10.561, 13.38], [-7.979, 11.734, 13.38], [-10.561, 12.438, 13.38], [-1.095, 1.095, 11.241], [0.782, 2.973, 11.241], [-1.799, 3.677, 11.241], [-4.381, 4.381, 11.241], [0.078, 5.554, 11.241], [-2.503, 6.258, 11.241], [-5.085, 6.962, 11.241], [-7.666, 7.666, 11.241], [-10.248, 8.37, 11.241], [-3.207, 8.84, 11.241], [-5.789, 9.544, 11.241], [-8.37, 10.248, 11.241], [-10.952, 10.952, 11.241], [-13.533, 11.656, 11.241], [-9.074, 12.829, 11.241], [-11.656, 13.533, 11.241], [0.0, 0.0, 9.069], [1.877, 1.877, 9.069], [-0.704, 2.582, 9.069], [-3.286, 3.286, 9.069], [1.173, 4.459, 9.069], [-1.408, 5.163, 9.069], [-3.99, 5.867, 9.069], [-6.571, 6.571, 9.069], [-9.152, 7.275, 9.069], [-2.112, 7.744, 9.069], [-4.694, 8.448, 9.069], [-7.275, 9.152, 9.069], [-9.856, 9.856, 9.069], [-12.438, 10.561, 9.069], [-7.979, 11.734, 9.069], [-10.561, 12.438, 9.069], [-1.095, 1.095, 7.0], [0.782, 2.973, 7.0], [-1.799, 3.677, 7.0], [-4.381, 4.381, 7.0], [0.078, 5.554, 7.0], [-2.503, 6.258, 7.0], [-5.085, 6.962, 7.0], [-7.666, 7.666, 7.0], [-10.248, 8.37, 7.0], [-3.207, 8.84, 7.0], [-5.789, 9.544, 7.0], [-8.37, 10.248, 7.0], [-10.952, 10.952, 7.0], [-13.533, 11.656, 7.0], [-9.074, 12.829, 7.0], [-11.656, 13.533, 7.0]]}, "structure_after_dft": {"cell_A": [[3.755, 3.755, 0.0], [-15.019, 11.265, 0.0], [0.0, 0.0, 29.461]], "symbols": ["Sn", "Sn", "O", "O", "Sn", "Sn", "O", "O", "Sn", "Sn", "O", "O", "Sn", "Sn", "O", "O", "Sn", "Sn", "O", "O", "Sn", "Sn", "O", "O", "Sn", "Sn", "O", "O", "Ru", "Ru", "Ru", "Ru", "Ru", "Ru", "Ru", "Ru", "Ru", "Ru", "Ru", "Ru", "Ru", "Ru", "Ru", "Ru", "Ru", "Ru", "Ru", "Ru", "Ru", "Ru", "Ru", "Ru", "Ru", "Ru", "Ru", "Ru", "Ru", "Ru", "Ru", "Ru", "Ru", "Ru", "Ru", "Ru", "Ru", "Ru", "Ru", "Ru", "Ru", "Ru", "Ru", "Ru", "Ru", "Ru", "Ru", "Ru", "Ru", "Ru", "Ru", "Ru", "Ru", "Ru", "Ru", "Ru", "Ru", "Ru", "Ru", "Ru", "Ru", "Ru", "Ru", "Ru", "Ru", "Ru", "Ru", "Ru", "Ru", "Ru", "Ru", "Ru", "Ru", "Ru", "Ru", "Ru", "Ru", "Ru", "Ru", "Ru", "Ru", "Ru", "Ru", "Ru", "Ru", "Ru", "Ru", "Ru", "Ru", "Ru", "Ru", "Ru", "Ru", "Ru", "Ru", "Ru"], "positions_A": [[-20.263, 21.211, 22.335], [-18.375, 23.078, 19.974], [-20.289, 23.076, 21.139], [-18.385, 21.235, 21.14], [-16.54, 17.482, 22.341], [-14.67, 19.369, 19.982], [-16.544, 19.336, 21.164], [-14.638, 17.492, 21.218], [-16.526, 21.221, 22.329], [-14.65, 23.099, 19.959], [-16.504, 23.106, 21.163], [-14.665, 21.207, 21.146], [-12.788, 13.713, 22.393], [-10.911, 15.59, 20.077], [-12.774, 15.595, 21.27], [-10.888, 13.715, 21.288], [-12.775, 17.504, 22.369], [-10.899, 19.382, 20.038], [-12.756, 19.374, 21.144], [-10.902, 17.471, 21.164], [-9.001, 9.928, 22.359], [-7.122, 11.805, 20.026], [-8.998, 11.839, 21.261], [-7.14, 9.935, 21.203], [-8.985, 13.719, 22.388], [-7.112, 15.603, 20.076], [-9.013, 15.594, 21.173], [-7.118, 13.721, 21.155], [-0.004, -0.002, 17.604], [1.869, 1.882, 17.595], [-0.712, 2.592, 17.598], [-3.303, 3.272, 17.604], [1.182, 4.468, 17.602], [-1.419, 5.166, 17.606], [-3.992, 5.877, 17.612], [-6.589, 6.562, 17.616], [-9.145, 7.284, 17.61], [-2.102, 7.764, 17.611], [-4.706, 8.454, 17.608], [-7.287, 9.162, 17.598], [-9.86, 9.849, 17.6], [-12.437, 10.564, 17.595], [-7.985, 11.743, 17.596], [-10.566, 12.438, 17.601], [-1.095, 1.095, 15.534], [0.782, 2.973, 15.534], [-1.799, 3.677, 15.534], [-4.381, 4.381, 15.534], [0.078, 5.554, 15.534], [-2.503, 6.258, 15.534], [-5.085, 6.962, 15.534], [-7.666, 7.666, 15.534], [-10.248, 8.37, 15.534], [-3.207, 8.84, 15.534], [-5.789, 9.544, 15.534], [-8.37, 10.248, 15.534], [-10.952, 10.952, 15.534], [-13.533, 11.656, 15.534], [-9.074, 12.829, 15.534], [-11.656, 13.533, 15.534], [0.0, 0.0, 13.401], [1.877, 1.877, 13.401], [-0.704, 2.582, 13.401], [-3.286, 3.286, 13.401], [1.173, 4.459, 13.401], [-1.408, 5.163, 13.401], [-3.99, 5.867, 13.401], [-6.571, 6.571, 13.401], [-9.152, 7.275, 13.401], [-2.112, 7.744, 13.401], [-4.694, 8.448, 13.401], [-7.275, 9.152, 13.401], [-9.856, 9.856, 13.401], [-12.438, 10.561, 13.401], [-7.979, 11.734, 13.401], [-10.561, 12.438, 13.401], [-1.095, 1.095, 11.233], [0.782, 2.973, 11.233], [-1.799, 3.677, 11.233], [-4.381, 4.381, 11.233], [0.078, 5.554, 11.233], [-2.503, 6.258, 11.233], [-5.085, 6.962, 11.233], [-7.666, 7.666, 11.233], [-10.248, 8.37, 11.233], [-3.207, 8.84, 11.233], [-5.789, 9.544, 11.233], [-8.37, 10.248, 11.233], [-10.952, 10.952, 11.233], [-13.533, 11.656, 11.233], [-9.074, 12.829, 11.233], [-11.656, 13.533, 11.233], [0.0, 0.0, 9.099], [1.877, 1.877, 9.099], [-0.704, 2.582, 9.099], [-3.286, 3.286, 9.099], [1.173, 4.459, 9.099], [-1.408, 5.163, 9.099], [-3.99, 5.867, 9.099], [-6.571, 6.571, 9.099], [-9.152, 7.275, 9.099], [-2.112, 7.744, 9.099], [-4.694, 8.448, 9.099], [-7.275, 9.152, 9.099], [-9.856, 9.856, 9.099], [-12.438, 10.561, 9.099], [-7.979, 11.734, 9.099], [-10.561, 12.438, 9.099], [-1.095, 1.095, 7.042], [0.782, 2.973, 7.042], [-1.799, 3.677, 7.042], [-4.381, 4.381, 7.042], [0.078, 5.554, 7.042], [-2.503, 6.258, 7.042], [-5.085, 6.962, 7.042], [-7.666, 7.666, 7.042], [-10.248, 8.37, 7.042], [-3.207, 8.84, 7.042], [-5.789, 9.544, 7.042], [-8.37, 10.248, 7.042], [-10.952, 10.952, 7.042], [-13.533, 11.656, 7.042], [-9.074, 12.829, 7.042], [-11.656, 13.533, 7.042]]}}], "notes_on_the_results": {"notes": ["the sheet is chemically bound, by over 1 J/m², so mixed states may lie in its gap, and the barriers only say where the free sheet's edges would lie"]}, "run_times": ["starting structure from the learned potential PET-MAD, 2 runs (108 to 124 atoms): 67 to 74 s each on 16 vCPUs (AMD EPYC).", "r²SCAN+rVV10 relaxation in our DFT code, 2 runs (108 to 124 atoms): 548 to 564 s each on 60 vCPUs (AMD EPYC).", "r²SCAN+rVV10 single point in our DFT code, 2 runs (108 to 124 atoms): 204 to 361 s each on 60 vCPUs (AMD EPYC, Intel Xeon).", "r²SCAN+rVV10 single points on the whole and its two parts in our DFT code (108 atoms): 285 s on 60 vCPUs (AMD EPYC).", "r²SCAN+rVV10 single points on the whole and its two parts in our DFT code (124 atoms): 209 s on 60 vCPUs (AMD EPYC)."]}